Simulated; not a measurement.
{"series": "On α-AlF₃(01-12) with one added AlF₃ unit, M(CH₃)₃ hands one CH₃ to one Al atom, and leaves with one of the surface's halogen atoms", "what_changes": "the central atom M", "about": "These values are gathered from the members' own records, and the series may have further members that aren't given here. A pair of members is compared in the methods that have both. The methods disagree on it if two put it in opposite orders, each by more than any stated margin, and it's otherwise too close to tell if one is within that margin. Signs are counted likewise. A percentage is null where the mean size is within the margin. Agreement between methods doesn't show that they're right.", "quantities": [{"quantity": "the barrier from the lowest earlier minimum on the surface to the saddle, in eV", "methods_and_checks": ["A model of a step in thermal atomic layer etching. Materials and reagents are varied systematically, so this pair needn't be a known or workable etch. A star marks what is bound to the surface. Each gas is the one written molecule, though some would condense or form dimers, as those of Al and Ga do strongly. Plane-wave PAW DFT on slabs in the DFT code, with no zero-point terms. A learned potential proposed the structures, r²SCAN+rVV10 converged them, and any other method is a single point on those. This sort missed our check against the temperatures at which chlorosilanes begin to exchange Cl for F on fluoride powders, which tests only an order. Over 14 cases, the path's highest point over the free reagent in r²SCAN+rVV10 put 16 of 22 like pairs (73%) in the measured order, where the mark was 75% and chance gives 50%. No other reagent or sort of surface was tested. Si(CH₃)₄, which doesn't react, lay above SiCl₄ on 5 of the 5 fluorides that have both values, where the mark was 5 of 6. No single step's measured barrier was found. RPBE has no dispersion term, so can put a state that dispersion binds, as it does a large adsorbed molecule, far too high. The methods' agreement is therefore also counted without it. A search with twice the effort and another seed led DFT to a highest saddle or a product over 0.1 eV lower in 8 of 28 repeated cases (by up to 1.19 eV), and to another sort of outcome in 3. On bare oxides alone, it found a lower one in 4 of 7. "], "members": [{"member": "Al", "note": "F* + Al(CH₃)₃ → CH₃* + AlF(CH₃)₂. Al goes to a terminal F of the same Al atom. The Al–F bond is already made at the path's start, and its forming may have a barrier. The barrier counts from a state in which one of the gas's ligands is also bonded to another metal atom than the reacting one, and so includes its release from there. In r²SCAN+rVV10 this path's own products lie 0.1 eV above the saddle. No path was converged up to one of its minima, so a higher saddle may lie there. Its own record lists a doubt. It counts from the gas bound at another site.", "r²SCAN+rVV10": 1.54, "HSE06-D3(BJ)": 1.49, "rev-vdW-DF2": 1.38, "RPBE": 0.86, "ωB97M-V": 1.52}, {"member": "B", "note": "F* + B(CH₃)₃ → CH₃* + BF(CH₃)₂. B goes to a bridging F of the same Al atom. The B–F bond is already made at the path's start, so its saddle is only a later part's, and an earlier one may lie higher. No path was converged up to one of its minima, so a higher saddle may lie there. Its own record lists a doubt.", "r²SCAN+rVV10": 1.4, "HSE06-D3(BJ)": 1.27, "rev-vdW-DF2": 1.14, "RPBE": 0.67, "ωB97M-V": 1.36}, {"member": "Ga", "note": "F* + Ga(CH₃)₃ → CH₃* + GaF(CH₃)₂. Ga goes to a terminal F of the same Al atom. The barrier counts from a state in which one of the gas's ligands is also bonded to another metal atom than the reacting one, and so includes its release from there. In r²SCAN+rVV10 this path's own products lie 0.4 eV above the saddle. No path was converged up to one of its minima, so a higher saddle may lie there. Only a part of the step has a saddle."}, {"member": "In", "note": "F* + In(CH₃)₃ → CH₃* + InF(CH₃)₂. In goes to a terminal F of the same Al atom. The barrier counts from a state in which one of the gas's ligands is also bonded to another metal atom than the reacting one, and so includes its release from there. In r²SCAN+rVV10 this path's own products lie 0.6 eV above the saddle. No path was converged up to one of its minima, so a higher saddle may lie there. Only a part of the step has a saddle."}], "agreement": {"margin": 0.03, "all methods but RPBE": {"on_each_member's_sign": {"agree": 2, "disagree": 0}, "on_each_pair's_order": {"agree": 1, "disagree": 0}}, "all methods": {"on_each_member's_sign": {"agree": 2, "disagree": 0}, "on_each_pair's_order": {"agree": 1, "disagree": 0}}, "HSE06-D3(BJ) against r²SCAN+rVV10": {"on_each_member's_sign": {"agree": 2, "disagree": 0}, "on_each_pair's_order": {"agree": 1, "disagree": 0}, "mean_difference": -0.09, "mean_absolute_difference_as_percent_of_the_mean_size": 6.1, "mean_absolute_difference_in_changes_between_members_as_percent_of_their_mean_size": 57.1}, "rev-vdW-DF2 against r²SCAN+rVV10": {"on_each_member's_sign": {"agree": 2, "disagree": 0}, "on_each_pair's_order": {"agree": 1, "disagree": 0}, "mean_difference": -0.21, "mean_absolute_difference_as_percent_of_the_mean_size": 14.3, "mean_absolute_difference_in_changes_between_members_as_percent_of_their_mean_size": 71.4}, "ωB97M-V against r²SCAN+rVV10": {"on_each_member's_sign": {"agree": 2, "disagree": 0}, "on_each_pair's_order": {"agree": 1, "disagree": 0}, "mean_difference": -0.03, "mean_absolute_difference_as_percent_of_the_mean_size": 2.0, "mean_absolute_difference_in_changes_between_members_as_percent_of_their_mean_size": 14.3}, "RPBE against r²SCAN+rVV10": {"on_each_member's_sign": {"agree": 2, "disagree": 0}, "on_each_pair's_order": {"agree": 1, "disagree": 0}, "mean_difference": -0.705, "mean_absolute_difference_as_percent_of_the_mean_size": 48.0, "mean_absolute_difference_in_changes_between_members_as_percent_of_their_mean_size": 35.7}}}, {"quantity": "the largest rise on the whole way from the reactants to the products, any desorption included, in eV", "methods_and_checks": ["A model of a step in thermal atomic layer etching. Materials and reagents are varied systematically, so this pair needn't be a known or workable etch. A star marks what is bound to the surface. Each gas is the one written molecule, though some would condense or form dimers, as those of Al and Ga do strongly. Plane-wave PAW DFT on slabs in the DFT code, with no zero-point terms. A learned potential proposed the structures, r²SCAN+rVV10 converged them, and any other method is a single point on those. This sort missed our check against the temperatures at which chlorosilanes begin to exchange Cl for F on fluoride powders, which tests only an order. Over 14 cases, the path's highest point over the free reagent in r²SCAN+rVV10 put 16 of 22 like pairs (73%) in the measured order, where the mark was 75% and chance gives 50%. No other reagent or sort of surface was tested. Si(CH₃)₄, which doesn't react, lay above SiCl₄ on 5 of the 5 fluorides that have both values, where the mark was 5 of 6. No single step's measured barrier was found. RPBE has no dispersion term, so can put a state that dispersion binds, as it does a large adsorbed molecule, far too high. The methods' agreement is therefore also counted without it. A search with twice the effort and another seed led DFT to a highest saddle or a product over 0.1 eV lower in 8 of 28 repeated cases (by up to 1.19 eV), and to another sort of outcome in 3. On bare oxides alone, it found a lower one in 4 of 7. "], "members": [{"member": "Al", "note": "F* + Al(CH₃)₃ → CH₃* + AlF(CH₃)₂. Al goes to a terminal F of the same Al atom. The Al–F bond is already made at the path's start, and its forming may have a barrier. The barrier counts from a state in which one of the gas's ligands is also bonded to another metal atom than the reacting one, and so includes its release from there. In r²SCAN+rVV10 this path's own products lie 0.1 eV above the saddle. No path was converged up to one of its minima, so a higher saddle may lie there. In r²SCAN+rVV10 it is the leaving molecule's desorption (with any later settling of the surface), after the exchange, from the most strongly bound state that a separate search found, into which no path was calculated. Along the path alone it's 2.17 eV. Its own record lists a doubt.", "r²SCAN+rVV10": 2.9, "HSE06-D3(BJ)": 2.74, "rev-vdW-DF2": 2.51, "RPBE": 1.61, "ωB97M-V": 2.81}, {"member": "B", "note": "No reliable value was found."}, {"member": "Ga", "note": "F* + Ga(CH₃)₃ → CH₃* + GaF(CH₃)₂. Ga goes to a terminal F of the same Al atom. The barrier counts from a state in which one of the gas's ligands is also bonded to another metal atom than the reacting one, and so includes its release from there. In r²SCAN+rVV10 this path's own products lie 0.4 eV above the saddle. No path was converged up to one of its minima, so a higher saddle may lie there. Only a part of the step has a saddle, so this path may rise further. In r²SCAN+rVV10 it is the leaving molecule's desorption (with any later settling of the surface), after the exchange, from the most strongly bound state that a separate search found, into which no path was calculated. Along the path alone it's 1.99 eV. Its own record lists a doubt.", "r²SCAN+rVV10": 2.89, "HSE06-D3(BJ)": 2.72, "rev-vdW-DF2": 2.5, "RPBE": 1.57, "ωB97M-V": 2.82}, {"member": "In", "note": "F* + In(CH₃)₃ → CH₃* + InF(CH₃)₂. In goes to a terminal F of the same Al atom. The barrier counts from a state in which one of the gas's ligands is also bonded to another metal atom than the reacting one, and so includes its release from there. In r²SCAN+rVV10 this path's own products lie 0.6 eV above the saddle. No path was converged up to one of its minima, so a higher saddle may lie there. Only a part of the step has a saddle, so this path may rise further. In r²SCAN+rVV10 it is the leaving molecule's desorption (with any later settling of the surface), after the exchange, from the most strongly bound state that a separate search found, into which no path was calculated. Along the path alone it's 2.36 eV. Its own record lists a doubt.", "r²SCAN+rVV10": 3.27, "HSE06-D3(BJ)": 3.11, "rev-vdW-DF2": 2.85, "RPBE": 1.9, "ωB97M-V": 3.19}], "agreement": {"margin": 0.03, "all methods but RPBE": {"on_each_member's_sign": {"agree": 3, "disagree": 0}, "on_each_pair's_order": {"agree": 2, "disagree": 0, "too_close_to_tell": 1}}, "all methods": {"on_each_member's_sign": {"agree": 3, "disagree": 0}, "on_each_pair's_order": {"agree": 2, "disagree": 0, "too_close_to_tell": 1}}, "HSE06-D3(BJ) against r²SCAN+rVV10": {"on_each_member's_sign": {"agree": 3, "disagree": 0}, "on_each_pair's_order": {"agree": 2, "disagree": 0, "too_close_to_tell": 1}, "mean_difference": -0.163, "mean_absolute_difference_as_percent_of_the_mean_size": 5.4, "mean_absolute_difference_in_changes_between_members_as_percent_of_their_mean_size": 2.6}, "rev-vdW-DF2 against r²SCAN+rVV10": {"on_each_member's_sign": {"agree": 3, "disagree": 0}, "on_each_pair's_order": {"agree": 2, "disagree": 0, "too_close_to_tell": 1}, "mean_difference": -0.4, "mean_absolute_difference_as_percent_of_the_mean_size": 13.2, "mean_absolute_difference_in_changes_between_members_as_percent_of_their_mean_size": 7.9}, "ωB97M-V against r²SCAN+rVV10": {"on_each_member's_sign": {"agree": 3, "disagree": 0}, "on_each_pair's_order": {"agree": 2, "disagree": 0, "too_close_to_tell": 1}, "mean_difference": -0.08, "mean_absolute_difference_as_percent_of_the_mean_size": 2.6, "mean_absolute_difference_in_changes_between_members_as_percent_of_their_mean_size": 5.3}, "RPBE against r²SCAN+rVV10": {"on_each_member's_sign": {"agree": 3, "disagree": 0}, "on_each_pair's_order": {"agree": 2, "disagree": 0, "too_close_to_tell": 1}, "mean_difference": -1.33, "mean_absolute_difference_as_percent_of_the_mean_size": 43.9, "mean_absolute_difference_in_changes_between_members_as_percent_of_their_mean_size": 21.1}}}, {"quantity": "the saddle's energy from the gas, in eV", "methods_and_checks": ["A model of a step in thermal atomic layer etching. Materials and reagents are varied systematically, so this pair needn't be a known or workable etch. A star marks what is bound to the surface. Each gas is the one written molecule, though some would condense or form dimers, as those of Al and Ga do strongly. Plane-wave PAW DFT on slabs in the DFT code, with no zero-point terms. A learned potential proposed the structures, r²SCAN+rVV10 converged them, and any other method is a single point on those. This sort missed our check against the temperatures at which chlorosilanes begin to exchange Cl for F on fluoride powders, which tests only an order. Over 14 cases, the path's highest point over the free reagent in r²SCAN+rVV10 put 16 of 22 like pairs (73%) in the measured order, where the mark was 75% and chance gives 50%. No other reagent or sort of surface was tested. Si(CH₃)₄, which doesn't react, lay above SiCl₄ on 5 of the 5 fluorides that have both values, where the mark was 5 of 6. No single step's measured barrier was found. RPBE has no dispersion term, so can put a state that dispersion binds, as it does a large adsorbed molecule, far too high. The methods' agreement is therefore also counted without it. A search with twice the effort and another seed led DFT to a highest saddle or a product over 0.1 eV lower in 8 of 28 repeated cases (by up to 1.19 eV), and to another sort of outcome in 3. On bare oxides alone, it found a lower one in 4 of 7. "], "members": [{"member": "Al", "note": "F* + Al(CH₃)₃ → CH₃* + AlF(CH₃)₂. Al goes to a terminal F of the same Al atom. The Al–F bond is already made at the path's start, and its forming may have a barrier. The barrier counts from a state in which one of the gas's ligands is also bonded to another metal atom than the reacting one, and so includes its release from there. In r²SCAN+rVV10 this path's own products lie 0.1 eV above the saddle. No path was converged up to one of its minima, so a higher saddle may lie there. Its own record lists a doubt.", "r²SCAN+rVV10": -0.42, "HSE06-D3(BJ)": -0.35, "rev-vdW-DF2": -0.24, "RPBE": 0.28, "ωB97M-V": -0.37}, {"member": "B", "note": "F* + B(CH₃)₃ → CH₃* + BF(CH₃)₂. B goes to a bridging F of the same Al atom. The B–F bond is already made at the path's start, so its saddle is only a later part's, and an earlier one may lie higher. No path was converged up to one of its minima, so a higher saddle may lie there. Its own record lists a doubt.", "r²SCAN+rVV10": 0.67, "HSE06-D3(BJ)": 0.65, "rev-vdW-DF2": 0.6, "RPBE": 0.94, "ωB97M-V": 0.67}, {"member": "Ga", "note": "F* + Ga(CH₃)₃ → CH₃* + GaF(CH₃)₂. Ga goes to a terminal F of the same Al atom. The barrier counts from a state in which one of the gas's ligands is also bonded to another metal atom than the reacting one, and so includes its release from there. In r²SCAN+rVV10 this path's own products lie 0.4 eV above the saddle. No path was converged up to one of its minima, so a higher saddle may lie there. Only a part of the step has a saddle."}, {"member": "In", "note": "F* + In(CH₃)₃ → CH₃* + InF(CH₃)₂. In goes to a terminal F of the same Al atom. The barrier counts from a state in which one of the gas's ligands is also bonded to another metal atom than the reacting one, and so includes its release from there. In r²SCAN+rVV10 this path's own products lie 0.6 eV above the saddle. No path was converged up to one of its minima, so a higher saddle may lie there. Only a part of the step has a saddle."}], "agreement": {"margin": 0.03, "all methods but RPBE": {"on_each_member's_sign": {"agree": 2, "disagree": 0}, "on_each_pair's_order": {"agree": 1, "disagree": 0}}, "all methods": {"on_each_member's_sign": {"agree": 1, "disagree": 1}, "on_each_pair's_order": {"agree": 1, "disagree": 0}}, "HSE06-D3(BJ) against r²SCAN+rVV10": {"on_each_member's_sign": {"agree": 2, "disagree": 0}, "on_each_pair's_order": {"agree": 1, "disagree": 0}, "mean_difference": 0.025, "mean_absolute_difference_as_percent_of_the_mean_size": 8.3, "mean_absolute_difference_in_changes_between_members_as_percent_of_their_mean_size": 8.3}, "rev-vdW-DF2 against r²SCAN+rVV10": {"on_each_member's_sign": {"agree": 2, "disagree": 0}, "on_each_pair's_order": {"agree": 1, "disagree": 0}, "mean_difference": 0.055, "mean_absolute_difference_as_percent_of_the_mean_size": 22.9, "mean_absolute_difference_in_changes_between_members_as_percent_of_their_mean_size": 22.9}, "ωB97M-V against r²SCAN+rVV10": {"on_each_member's_sign": {"agree": 2, "disagree": 0}, "on_each_pair's_order": {"agree": 1, "disagree": 0}, "mean_difference": 0.025, "mean_absolute_difference_as_percent_of_the_mean_size": 4.6, "mean_absolute_difference_in_changes_between_members_as_percent_of_their_mean_size": 4.6}, "RPBE against r²SCAN+rVV10": {"on_each_member's_sign": {"agree": 1, "disagree": 1}, "on_each_pair's_order": {"agree": 1, "disagree": 0}, "mean_difference": 0.485, "mean_absolute_difference_as_percent_of_the_mean_size": 89.0, "mean_absolute_difference_in_changes_between_members_as_percent_of_their_mean_size": 39.4}}}, {"quantity": "the adsorption energy, in eV", "methods_and_checks": ["A model of a step in thermal atomic layer etching. Materials and reagents are varied systematically, so this pair needn't be a known or workable etch. A star marks what is bound to the surface. Each gas is the one written molecule, though some would condense or form dimers, as those of Al and Ga do strongly. Plane-wave PAW DFT on slabs in the DFT code, with no zero-point terms. A learned potential proposed the structures, r²SCAN+rVV10 converged them, and any other method is a single point on those. This sort missed our check against the temperatures at which chlorosilanes begin to exchange Cl for F on fluoride powders, which tests only an order. Over 14 cases, the path's highest point over the free reagent in r²SCAN+rVV10 put 16 of 22 like pairs (73%) in the measured order, where the mark was 75% and chance gives 50%. No other reagent or sort of surface was tested. Si(CH₃)₄, which doesn't react, lay above SiCl₄ on 5 of the 5 fluorides that have both values, where the mark was 5 of 6. No single step's measured barrier was found. RPBE has no dispersion term, so can put a state that dispersion binds, as it does a large adsorbed molecule, far too high. The methods' agreement is therefore also counted without it. A search with twice the effort and another seed led DFT to a highest saddle or a product over 0.1 eV lower in 8 of 28 repeated cases (by up to 1.19 eV), and to another sort of outcome in 3. On bare oxides alone, it found a lower one in 4 of 7. "], "members": [{"member": "Al", "note": "F* + Al(CH₃)₃ → CH₃* + AlF(CH₃)₂. The gas is bound as an adduct, by its Al to the surface's F. Its own record lists a doubt.", "r²SCAN+rVV10": -1.96, "HSE06-D3(BJ)": -1.84, "rev-vdW-DF2": -1.62, "RPBE": -0.58, "ωB97M-V": -1.88}, {"member": "B", "note": "F* + B(CH₃)₃ → CH₃* + BF(CH₃)₂. Its own record lists a doubt.", "r²SCAN+rVV10": -0.73, "HSE06-D3(BJ)": -0.62, "rev-vdW-DF2": -0.54, "RPBE": 0.27, "ωB97M-V": -0.7}, {"member": "Ga", "note": "F* + Ga(CH₃)₃ → CH₃* + GaF(CH₃)₂. The gas is bound as an adduct, by its Ga to the surface's F. Its own record lists a doubt.", "r²SCAN+rVV10": -1.47, "HSE06-D3(BJ)": -1.33, "rev-vdW-DF2": -1.17, "RPBE": -0.14, "ωB97M-V": -1.37}, {"member": "In", "note": "F* + In(CH₃)₃ → CH₃* + InF(CH₃)₂. The gas is bound as an adduct, by its In to the surface's F. Its own record lists a doubt.", "r²SCAN+rVV10": -1.88, "HSE06-D3(BJ)": -1.71, "rev-vdW-DF2": -1.55, "RPBE": -0.49, "ωB97M-V": -1.74}], "agreement": {"margin": 0.03, "all methods but RPBE": {"on_each_member's_sign": {"agree": 4, "disagree": 0}, "on_each_pair's_order": {"agree": 6, "disagree": 0}}, "all methods": {"on_each_member's_sign": {"agree": 3, "disagree": 1}, "on_each_pair's_order": {"agree": 6, "disagree": 0}}, "HSE06-D3(BJ) against r²SCAN+rVV10": {"on_each_member's_sign": {"agree": 4, "disagree": 0}, "on_each_pair's_order": {"agree": 6, "disagree": 0}, "mean_difference": 0.135, "mean_absolute_difference_as_percent_of_the_mean_size": 8.9, "mean_absolute_difference_in_changes_between_members_as_percent_of_their_mean_size": 4.9}, "rev-vdW-DF2 against r²SCAN+rVV10": {"on_each_member's_sign": {"agree": 4, "disagree": 0}, "on_each_pair's_order": {"agree": 6, "disagree": 0}, "mean_difference": 0.29, "mean_absolute_difference_as_percent_of_the_mean_size": 19.2, "mean_absolute_difference_in_changes_between_members_as_percent_of_their_mean_size": 11.7}, "ωB97M-V against r²SCAN+rVV10": {"on_each_member's_sign": {"agree": 4, "disagree": 0}, "on_each_pair's_order": {"agree": 6, "disagree": 0}, "mean_difference": 0.0875, "mean_absolute_difference_as_percent_of_the_mean_size": 5.8, "mean_absolute_difference_in_changes_between_members_as_percent_of_their_mean_size": 8.5}, "RPBE against r²SCAN+rVV10": {"on_each_member's_sign": {"agree": 3, "disagree": 1}, "on_each_pair's_order": {"agree": 6, "disagree": 0}, "mean_difference": 1.27, "mean_absolute_difference_as_percent_of_the_mean_size": 84.4, "mean_absolute_difference_in_changes_between_members_as_percent_of_their_mean_size": 29.8}}}, {"quantity": "the reaction energy, in eV", "methods_and_checks": ["A model of a step in thermal atomic layer etching. Materials and reagents are varied systematically, so this pair needn't be a known or workable etch. A star marks what is bound to the surface. Each gas is the one written molecule, though some would condense or form dimers, as those of Al and Ga do strongly. Plane-wave PAW DFT on slabs in the DFT code, with no zero-point terms. A learned potential proposed the structures, r²SCAN+rVV10 converged them, and any other method is a single point on those. This sort missed our check against the temperatures at which chlorosilanes begin to exchange Cl for F on fluoride powders, which tests only an order. Over 14 cases, the path's highest point over the free reagent in r²SCAN+rVV10 put 16 of 22 like pairs (73%) in the measured order, where the mark was 75% and chance gives 50%. No other reagent or sort of surface was tested. Si(CH₃)₄, which doesn't react, lay above SiCl₄ on 5 of the 5 fluorides that have both values, where the mark was 5 of 6. No single step's measured barrier was found. RPBE has no dispersion term, so can put a state that dispersion binds, as it does a large adsorbed molecule, far too high. The methods' agreement is therefore also counted without it. A search with twice the effort and another seed led DFT to a highest saddle or a product over 0.1 eV lower in 8 of 28 repeated cases (by up to 1.19 eV), and to another sort of outcome in 3. On bare oxides alone, it found a lower one in 4 of 7. "], "members": [{"member": "Al", "note": "F* + Al(CH₃)₃ → CH₃* + AlF(CH₃)₂. Its own record lists a doubt.", "r²SCAN+rVV10": -0.31, "HSE06-D3(BJ)": -0.33, "rev-vdW-DF2": -0.38, "RPBE": -0.36, "ωB97M-V": -0.35}, {"member": "B", "note": "F* + B(CH₃)₃ → CH₃* + BF(CH₃)₂. The surface after is in the lowest form that was found with the ligand on that atom, and not the path's own. Its own record lists a doubt.", "r²SCAN+rVV10": 0.22, "rev-vdW-DF2": 0.15, "RPBE": 0.14, "HSE06-D3(BJ)": 0.16, "ωB97M-V": 0.17}, {"member": "Ga", "note": "F* + Ga(CH₃)₃ → CH₃* + GaF(CH₃)₂. Its own record lists a doubt.", "r²SCAN+rVV10": 0.46, "HSE06-D3(BJ)": 0.43, "rev-vdW-DF2": 0.37, "RPBE": 0.35, "ωB97M-V": 0.44}, {"member": "In", "note": "F* + In(CH₃)₃ → CH₃* + InF(CH₃)₂. Its own record lists a doubt.", "r²SCAN+rVV10": 0.48, "HSE06-D3(BJ)": 0.49, "rev-vdW-DF2": 0.39, "RPBE": 0.37, "ωB97M-V": 0.51}], "agreement": {"margin": 0.03, "all methods but RPBE": {"on_each_member's_sign": {"agree": 4, "disagree": 0}, "on_each_pair's_order": {"agree": 5, "disagree": 0, "too_close_to_tell": 1}}, "all methods": {"on_each_member's_sign": {"agree": 4, "disagree": 0}, "on_each_pair's_order": {"agree": 5, "disagree": 0, "too_close_to_tell": 1}}, "HSE06-D3(BJ) against r²SCAN+rVV10": {"on_each_member's_sign": {"agree": 4, "disagree": 0}, "on_each_pair's_order": {"agree": 5, "disagree": 0, "too_close_to_tell": 1}, "mean_difference": -0.025, "mean_absolute_difference_as_percent_of_the_mean_size": 8.2, "mean_absolute_difference_in_changes_between_members_as_percent_of_their_mean_size": 8.4}, "rev-vdW-DF2 against r²SCAN+rVV10": {"on_each_member's_sign": {"agree": 4, "disagree": 0}, "on_each_pair's_order": {"agree": 5, "disagree": 0, "too_close_to_tell": 1}, "mean_difference": -0.08, "mean_absolute_difference_as_percent_of_the_mean_size": 21.8, "mean_absolute_difference_in_changes_between_members_as_percent_of_their_mean_size": 3.1}, "ωB97M-V against r²SCAN+rVV10": {"on_each_member's_sign": {"agree": 4, "disagree": 0}, "on_each_pair's_order": {"agree": 5, "disagree": 0, "too_close_to_tell": 1}, "mean_difference": -0.02, "mean_absolute_difference_as_percent_of_the_mean_size": 9.5, "mean_absolute_difference_in_changes_between_members_as_percent_of_their_mean_size": 10.0}, "RPBE against r²SCAN+rVV10": {"on_each_member's_sign": {"agree": 4, "disagree": 0}, "on_each_pair's_order": {"agree": 5, "disagree": 0, "too_close_to_tell": 1}, "mean_difference": -0.0875, "mean_absolute_difference_as_percent_of_the_mean_size": 23.8, "mean_absolute_difference_in_changes_between_members_as_percent_of_their_mean_size": 8.0}}}]}